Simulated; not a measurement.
{"formula": "BaSrMg2F8", "space_group": "I-4", "property": "infrared spectrum", "method": {"name": "r²SCAN, from the harmonic vibrations at Γ and the Born charges", "program": "dft", "known_error": "In our tests of r²SCAN on 200 measured infrared and Raman lines of 41 crystals, half of the frequencies were within 1.6% and nine in ten within 7%, soft ones worst, but no intensity was compared with a measurement."}, "notes": ["By symmetry, the optical modes are 6A, seen in Raman spectra alone; and 9B + 9E, seen in both Raman and infrared spectra.", "Only a few kinds of bond are examined in naming a mode's motion, so it may also stretch others.", "The lines are at their harmonic, transverse frequencies. Stability away from Γ wasn't calculated. Intensities are areas, averaged over directions and for a mole of the formula as it's written. A relative one has the largest as 100, and is null where symmetry forbids the line. Brackets give the direction of the field that is absorbed. Only the main shares of the kinetic energy are given.", "The remaining notes are on the crystal's structure and ground state.", "The gap of a halide in r²SCAN is typically 25 to 35% too narrow, by our tests."], "values": {"infrared_active_lines": 18, "strongest_line_cm-1": 513, "its_intensity_km_per_mol": 741, "total_intensity_km_per_mol": 2846, "highest_polar_longitudinal_frequency_cm-1": 599, "lines": [{"frequency_cm-1": 67, "symmetry": "E (⊥ c)", "relative_intensity": 27, "raman_active": true, "kinetic_energy": "F 79%, Ba 18%"}, {"frequency_cm-1": 69, "symmetry": "B (∥ c)", "relative_intensity": 0, "raman_active": true, "kinetic_energy": "F 47%, Mg 30%"}, {"frequency_cm-1": 105, "symmetry": "E (⊥ c)", "relative_intensity": 9, "raman_active": true, "kinetic_energy": "F 48%, Sr 30%"}, {"frequency_cm-1": 124, "symmetry": "A", "relative_intensity": null, "raman_active": true, "kinetic_energy": "F 100%", "motion": "turns MgF₄ groups"}, {"frequency_cm-1": 130, "symmetry": "B (∥ c)", "relative_intensity": 24, "raman_active": true, "kinetic_energy": "F 84%", "motion": "bends MgF₄ groups"}, {"frequency_cm-1": 139, "symmetry": "E (⊥ c)", "relative_intensity": 2, "raman_active": true, "kinetic_energy": "F 55%, Ba 18%, Sr 16%"}, {"frequency_cm-1": 157, "symmetry": "A", "relative_intensity": null, "raman_active": true, "kinetic_energy": "F 100%", "motion": "turns MgF₄ groups"}, {"frequency_cm-1": 162, "symmetry": "B (∥ c)", "relative_intensity": 5, "raman_active": true, "kinetic_energy": "Ba 44%, F 38%, Mg 18%"}, {"frequency_cm-1": 175, "symmetry": "B (∥ c)", "relative_intensity": 8, "raman_active": true, "kinetic_energy": "Sr 62%, F 27%"}, {"frequency_cm-1": 202, "symmetry": "E (⊥ c)", "relative_intensity": 38, "raman_active": true, "kinetic_energy": "F 42%, Sr 29%, Mg 17%"}, {"frequency_cm-1": 204, "symmetry": "A", "relative_intensity": null, "raman_active": true, "kinetic_energy": "F 100%", "motion": "bends MgF₄ groups"}, {"frequency_cm-1": 225, "symmetry": "E (⊥ c)", "relative_intensity": 6, "raman_active": true, "kinetic_energy": "F 77%, Mg 19%"}, {"frequency_cm-1": 230, "symmetry": "B (∥ c)", "relative_intensity": 0, "raman_active": true, "kinetic_energy": "F 85%"}, {"frequency_cm-1": 246, "symmetry": "E (⊥ c)", "relative_intensity": 22, "raman_active": true, "kinetic_energy": "F 86%"}, {"frequency_cm-1": 276, "symmetry": "E (⊥ c)", "relative_intensity": 2, "raman_active": true, "kinetic_energy": "F 82%", "motion": "bends MgF₄ groups"}, {"frequency_cm-1": 283, "symmetry": "B (∥ c)", "relative_intensity": 28, "raman_active": true, "kinetic_energy": "F 87%", "motion": "bends MgF₄ groups"}, {"frequency_cm-1": 300, "symmetry": "B (∥ c)", "relative_intensity": 6, "raman_active": true, "kinetic_energy": "F 87%", "motion": "bends MgF₄ groups"}, {"frequency_cm-1": 319, "symmetry": "A", "relative_intensity": null, "raman_active": true, "kinetic_energy": "F 100%", "motion": "bends MgF₄ groups"}, {"frequency_cm-1": 438, "symmetry": "A", "relative_intensity": null, "raman_active": true, "kinetic_energy": "F 100%", "motion": "stretches Mg–F symmetrically"}, {"frequency_cm-1": 450, "symmetry": "A", "relative_intensity": null, "raman_active": true, "kinetic_energy": "F 100%", "motion": "stretches Mg–F symmetrically"}, {"frequency_cm-1": 476, "symmetry": "B (∥ c)", "relative_intensity": 53, "raman_active": true, "kinetic_energy": "F 60%, Mg 40%", "motion": "stretches Mg–F antisymmetrically"}, {"frequency_cm-1": 506, "symmetry": "B (∥ c)", "relative_intensity": 0, "raman_active": true, "kinetic_energy": "F 50%, Mg 50%", "motion": "stretches Mg–F antisymmetrically"}, {"frequency_cm-1": 513, "symmetry": "E (⊥ c)", "relative_intensity": 100, "raman_active": true, "kinetic_energy": "Mg 53%, F 47%", "motion": "stretches Mg–F antisymmetrically"}, {"frequency_cm-1": 529, "symmetry": "E (⊥ c)", "relative_intensity": 50, "raman_active": true, "kinetic_energy": "Mg 52%, F 48%", "motion": "stretches Mg–F antisymmetrically"}]}, "structure": {"cell": {"a": 5.538, "c": 11.938}, "sites": [["Ba", "2a", 0, 0, 0], ["Sr", "2c", 0, 0.5, 0.25], ["Mg", "2b", 0, 0, 0.5], ["Mg", "2d", 0, 0.5, 0.75], ["F", "8g", 0.1442, 0.2478, 0.4137], ["F", "8g", 0.1668, 0.744, 0.8289]], "relaxed_in": "r²SCAN", "starting_structure": "a calculated one from the Alexandria database"}, "ground_state": {"method": "r²SCAN", "program": "dft", "energy_above_hull_meV_per_atom": 88, "magnetic_order": "none"}, "notes_on_the_results": {"notes": ["The Born charges, as means over directions and each element's atoms, are 2.54 for Ba, 2.39 for Sr, 1.99 for Mg and −1.11 for F."]}, "run_times": {"this_property": ["r²SCAN DFPT Γ-point phonons, permittivity and Born charges with their ground state (12 atoms, 4×4×4 k-mesh, further k-points of its own for the field's response): 35 s on 16 vCPUs (Intel Xeon)."]}}